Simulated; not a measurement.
{"formula": "LiCdIn2Br5", "space_group": "Cmc2_1", "property": "orbital make-up of the electronic states", "method": {"name": "r²SCAN+rVV10, with Löwdin's projections of the states", "program": "our DFT code", "known_error": "In our tests on 61 crystals, our DFT code and VASP agreed within 0.05 eV on a centre and 1 point on a share nine times in ten, but another choice of orbitals often changes a share by 10 to 60% of itself, and typically moves a centre by 0.1 eV, or by 0.3 for an early metal's d and 0.7 for a metal's p."}, "notes": ["Our DFT code projects the states on free atoms' orbitals, made orthogonal by Löwdin's method, and our own script averages over energy, so counts and shares are approximate.", "A shell's centre is the mean energy of the middle 80% of its filled states, over all its element's atoms, and its marks are the means around their 10% and 90% points. Its count includes its share of the bonds, so a formally empty shell has one too.", "In our tests against measurement (in arXiv:1505.05245 and arXiv:2007.11150), r²SCAN put the d states of Zn and Cd 1.6 to 3.2 eV too high.", "Energies are from the valence-band top, and states are counted down to −17 eV. A shell may have gaps between its marks, so its centre is a mean and needn't be a level. Weight in a distant band can pull a mark far out, and the centre too.", "The shares of the highest filled and the lowest empty state are means over any states that are degenerate with them. Those within 0.3 eV can differ, since a flatter band nearby can outweigh that state.", "These states are calculated without spin–orbit coupling, which would split Br 4p and In 5p.", "The remaining notes are on the crystal's structure and ground state.", "The gap of a halide in r²SCAN+rVV10 is typically 25 to 35% too narrow, by our tests."], "caution": "Some of these results are doubtful; see the notes after them.", "structure": {"cell": {"a": 4.147, "b": 18.536, "c": 13.666}, "sites": [["Li", "4a", 0, 0.0544, 0], ["Cd", "4a", 0, 0.294, 0.4196], ["In", "4a", 0, 0.3707, 0.1261], ["In", "4a", 0, 0.3955, 0.7624], ["Br", "4a", 0, 0.0059, 0.6602], ["Br", "4a", 0, 0.1458, 0.4375], ["Br", "4a", 0, 0.1885, 0.0582], ["Br", "4a", 0, 0.2144, 0.7837], ["Br", "4a", 0, 0.4463, 0.3987]], "relaxed_in": "r²SCAN+rVV10", "starting_structure": "a calculated one from the Alexandria database"}, "values": {"filled_shells": {"Cd 4d": {"electrons_per_atom": 10.0, "centre_eV": -8.74, "lower_mark_eV": -8.9, "upper_mark_eV": -8.7}, "In 5s": {"electrons_per_atom": 1.9, "centre_eV": -2.75, "lower_mark_eV": -5.2, "upper_mark_eV": -0.5}, "In 5p": {"electrons_per_atom": 0.9, "centre_eV": null, "lower_mark_eV": null, "upper_mark_eV": -1.9}, "Br 4p": {"electrons_per_atom": 5.5, "centre_eV": -2.99, "lower_mark_eV": -4.7, "upper_mark_eV": -1.8}}, "shares_within_0.3_eV_of_the_valence_band_top_percent": {"In 5s": 47, "Br 4p": 47, "In 5p": 4, "the rest": 2}, "shares_within_0.3_eV_of_the_conduction_band_bottom_percent": {"In 5p": 39, "Br 4p": 16, "In 5s": 1, "the rest": 44}, "shares_of_the_highest_filled_state_percent": {"In 5s": 49, "Br 4p": 47, "In 5p": 2, "the rest": 2}, "shares_of_the_lowest_empty_state_percent": {"In 5p": 34, "Br 4p": 16, "the rest": 50}}, "ground_state": {"method": "r²SCAN+rVV10", "program": "our DFT code", "energy_above_hull_meV_per_atom": 25, "magnetic_order": "none"}, "notes_on_the_results": {"notes": ["Part of In 5p lies far down, among the s bands, which pull its lower mark down to −15.2 eV, and can pull its centre too, which comes out at −5.19 eV, so neither is given as a value.", "The rest of the states lies in shells that aren't named, such as most elements' outer s, or in no orbital, as between the atoms. At the conduction-band bottom it is so large that the named shells are a poor description. Most metals' empty p shells aren't projected on, so their neighbours' counts and shares take in part of that weight."]}, "run_times": {"this_property": ["Our DFT code, r²SCAN+rVV10 single point with density of states (18 atoms, 108 k-points, 784-point k-mesh for the density of states): 2.6 min on 16 vCPUs (Intel Xeon)."]}}